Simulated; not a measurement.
{"formula": "Ba4TeSeI2", "space_group": "P2/m", "property": "optical response and colour of a metal", "method": {"name": "r²SCAN+rVV10", "program": "dft", "known_error": "In our tests on 21 metals, its reflectance near 633 nm missed the measured one by 4 percentage points in the median, but by 19 to 28 in copper, TiN and AuAl₂, and in an earlier test by 38 in VN."}, "notes": ["The spectrum is that of independent particles, without local fields or spin–orbit coupling. The free electrons' damping isn't calculated, but taken as 0.1 eV. The transitions between bands are smeared by 0.1 eV, and their lifetimes, which would smooth peaks and dips, are left out.", "A reflectance is a flat surface's at normal incidence, and the colour is that of its mirror reflection in daylight. They and ε are means over polarisations. The film is free-standing and has that mean ε, and the sunlight is AM1.5G. The sphere is far smaller than the wavelength, and a value for a range is a mean over photon energy. The dip is the lowest clear local minimum from 390 to 750 nm, and its place is only rough.", "The lowest plasmon is taken as the first energy at which ε₁ rises through zero with an ε₂ under 2, or under 5 if that zero is sharp. The strongest peak of energy loss can lie far higher."], "structure": {"cell": {"a": 8.386, "b": 4.833, "c": 8.462, "beta": 109.23}, "sites": [["Ba", "2m", 0.2704, 0, 0.7788], ["Ba", "2n", 0.2543, 0.5, 0.2289], ["Te", "1a", 0, 0, 0], ["Se", "1e", 0.5, 0.5, 0], ["I", "1f", 0, 0.5, 0.5], ["I", "1g", 0.5, 0, 0.5]], "relaxed_in": "r²SCAN+rVV10", "starting_structure": "a calculated one from the Alexandria database"}, "values": {"unscreened_plasma_energy_of_free_electrons_eV": 3.15, "least_unscreened_plasma_energy_over_polarisations_eV": 3.08, "polarisation_of_plasmon_and_onset": "none, as they are those of the mean ε", "lowest_plasmon_eV": 1.77, "interband_onset_eV": null, "width_of_clear_window_above_plasmon_eV": 1.84, "reflectance_percent": {"450 nm": 7, "550 nm": 3, "633 nm": 3, "650 nm": 4}, "permittivity_at_633_nm": {"ε1": 0.9, "ε2": 0.67}, "dip_in_reflectance": {"wavelength_nm": 610, "reflectance_percent": 2}, "interband_ε2": {"0.5 eV": 9.9, "0.75 eV": 4.2, "1 eV": 1.7, "1.25 eV": 0.94, "1.5 eV": 0.7, "2 eV": 0.55, "3 eV": 0.3, "5 eV": 3.9}, "colour_CIELAB": {"L*": 22, "a*": 4, "b*": -17, "C*": 18}, "sunlight_absorbed_by_an_opaque_piece_percent": 59, "daylight_through_a_10_nm_film_percent": 93, "width_of_hyperbolic_range_eV": 0.0, "absorption_of_a_small_sphere_in_water_um2_per_um3": {"400 to 700 nm": 4.7, "700 to 1350 nm": 37}, "mean_interband_ε2_from_800_to_2500_nm": 2.8}, "ground_state": {"method": "r²SCAN+rVV10", "program": "dft", "energy_above_hull_meV_per_atom": 6, "magnetic_order": "none"}, "notes_on_the_results": {"notes": ["The free electrons' plasma energy is 3.15 eV (3.3 at 41° from a, 3.1 along b and 3.1 at 22° from c). With the transitions between bands, the lowest plasmon lies at 1.77 eV, where the mean ε₁ rises through zero and ε₂, with the free electrons' part, is 0.73.", "Up to 8 eV, the mean ε₂ of the transitions between bands has a local peak of 6.2 at 6.1 eV. It is already over 1 at 0.3 eV, the lowest energy that is looked at, so no onset is given. But it falls under 1 higher up. Counting only energies below 5 eV, it stays there longest from 1.22 eV, and that stretch ends at 3.61 eV. It stays under 1 from the plasmon up to 3.61 eV, which is a clear window of 1.84 eV.", "Between 0.5 and 5 eV, a small sphere of it in water absorbs with its most prominent peak at 1.35 eV, where its cross-section for each volume is 117 μm² per μm³ and ε is −3.6 + 1.1i for the polarisation that absorbs most. The sphere's plasmon needs ε₁ near −3.5 and a small ε₂.", "From 7.05 eV to 7.56 eV, ε₁ is negative for one polarisation and positive for another, and that is the widest of several such stretches. But to count as hyperbolic it has to be larger in size than ε₂ in both, and no such range is 0.05 eV wide. Within that stretch it comes nearest at 7.29 eV, where ε is −0.32 + 4.8i at 5° from a and 0.43 + 5.9i nearly perpendicular to the ab plane."]}, "run_times": {"this_property": ["r²SCAN+rVV10 single point with independent-particle optics (8 atoms, 200 k-points, 100-point k-mesh for the optics, 159 bands, k·p interpolation between the k-points): 80 s on 16 vCPUs (Intel Xeon)."]}}